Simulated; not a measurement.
{"formula": "Nb2FeRu5B2", "space_group": "P4/mbm", "property": "relaxed structure and formation energy", "method": {"name": "r²SCAN", "program": "dft", "known_error": "On magnetic metals in our tests, it missed measured formation enthalpies by 0.08 eV per atom and volumes by 2% on average. Its competing phases and elements may have used any of our builds. Put on one zero, their energies agreed within 0.13 meV per atom in nine of ten, but about one magnetic run in fifty ended in another state."}, "notes": ["A learned potential took the relaxation's first steps, and DFT finished it. No distortion of lower symmetry was looked for, except any that an order of spins or orbitals brings, so the crystal may be unstable against one.", "The hull is built from a list of measured and predicted phases of these elements, in the same method. Most of those were relaxed by a learned potential and then loosely by DFT, which in a few left the potential's cell as it was.", "In our tests the cohesive energies of 22 transition metals missed by 0.4 eV per atom on average, and a compound carries its elements' errors in proportion.", "The states at the Fermi level are averaged over about 0.1 eV.", "A label such as Ru1 counts that element's sites, in the structure's order.", "Our list of phases has no other structure of this formula, so none was compared.", "r²SCAN puts the magnetic metals Cr, Fe and Co too low in energy beside many of their compounds, so one that has been made can seem unstable, most of all where that element is among its competing phases. In our tests, the formation energies of CoSb, Co₂P, Zr₂Co, HfCo₂, FeGe, FeSi and Cr₃Si lay about 0.1 to 0.2 eV per atom above measured ones, but those of Pt's alloys with Cr or Fe (CrPt₃, FePt, FePt₃ and Fe₃Pt) lay about as far below.", "r²SCAN can give a metal moments that are too large, or that the real one lacks, and can choose the wrong order."], "structure": {"cell": {"a": 9.225, "c": 2.984}, "sites": [["Nb", "4g", 0.1764, 0.6764, 0], ["Fe", "2a", 0, 0, 0], ["Ru", "2c", 0, 0.5, 0.5], ["Ru", "8j", 0.0713, 0.2141, 0.5], ["B", "4g", 0.3752, 0.8752, 0]], "relaxed_in": "r²SCAN", "before_relaxation": {"source": "a calculated one from the Alexandria database", "space_group": "P4/mbm", "cell": {"a": 9.315, "c": 2.986}, "sites": [["Nb", "4g", 0.1771, 0.6771, 0], ["Fe", "2a", 0, 0, 0], ["Ru", "2c", 0, 0.5, 0.5], ["Ru", "8j", 0.0702, 0.2141, 0.5], ["B", "4g", 0.3755, 0.8755, 0]]}}, "values": {"formation_energy_eV_per_atom": -0.448, "energy_above_hull_meV_per_atom": 0, "cohesive_energy_eV_per_atom": 6.59, "band_gap_eV": 0.0, "states_at_fermi_level_per_eV_per_atom": 0.43, "unenhanced_sommerfeld_coefficient_mJ_per_K2_per_mol_of_atoms": 1.01, "density_g_per_cm3": 10.05, "volume_Å3_per_atom": 12.7, "magnetic_order": "antiferromagnetic", "kind_of_order_is_decided_in_this_method": true, "net_moment_μB_per_formula_unit": 0.0, "dimensions_of_bonding": 3, "is_polar": false, "nearest_neighbours_Å": {"Ru–B": 2.16, "Fe–Ru": 2.56, "Nb–B": 2.59}, "neighbours": {"Nb": "3 B (1 at 2.59 and 2 at 2.82 Å), 10 Ru (2 at 2.74, 4 at 2.79 and 4 at 2.91 Å) and 2 Nb at 2.98 Å", "Fe": "8 Ru at 2.56 Å [cube]", "Ru1": "4 B at 2.21 Å, 6 Ru (4 at 2.72 and 2 at 2.98 Å) and 4 Nb at 2.74 Å", "Ru2": "2 B at 2.16 Å (87° apart), 2 Fe at 2.56 Å, 6 Ru at 2.72 to 2.98 Å and 4 Nb (2 at 2.79 and 2 at 2.91 Å)", "B": "6 Ru (4 at 2.16 and 2 at 2.21 Å) and 3 Nb (1 at 2.59 and 2 at 2.82 Å)"}, "shortest_distances_of_other_pairs_Å": {"Fe–Fe": 2.98, "Nb–Fe": 3.4}, "lowest_mixture_of_other_formulas": [{"formula": "Nb5FeRu10B4", "space_group": "P4/m", "share_of_atoms": 0.8, "formation_energy_eV_per_atom": -0.485, "structure_is_by_analogy": true}, {"formula": "Fe2B", "space_group": "I4/mcm", "share_of_atoms": 0.09, "formation_energy_eV_per_atom": -0.243, "structure_is_from": "the Materials Project"}, {"formula": "Ru", "share_of_atoms": 0.09}, {"formula": "RuB", "space_group": "P-6m2", "share_of_atoms": 0.02, "formation_energy_eV_per_atom": -0.356, "structure_is_by_analogy": true}], "energy_above_that_mixture_meV_per_atom": -31}, "notes_on_the_results": {"notes": ["The formation energy is relative to bcc Nb, ferromagnetic bcc Fe, hcp Ru and α-rhombohedral B.", "The relaxed crystal is itself among the listed phases, one from Alexandria."]}, "run_times": {"relaxation_and_ground_state": ["The learned potential PET-OMat, first guess at the structure, which DFT may not use (20 atoms): 9 s on 4 vCPUs (AMD EPYC).", "r²SCAN single point, 5 runs (20 atoms): from 11 s (126 k-points, light settings) to 20 s (144 k-points, spin-polarised, light settings) on 4 vCPUs (AMD EPYC), summing to 83 s.", "r²SCAN single point, 10 runs (spin-polarised): from 8 s (20 atoms, 126 k-points, light settings) to 37 s (20 atoms, 352 k-points) on 16 vCPUs, summing to 3.9 min.", "r²SCAN relaxation, 3 runs (spin-polarised): from 10 s (20 atoms, 144 k-points, 5 steps) to 20 s (40 atoms, 72 k-points, 4 steps) on 16 vCPUs (AMD EPYC), summing to 41 s.", "r²SCAN single point with band energies (20 atoms, 352 k-points, bands at 132 k-points, spin-polarised): 27 s on 16 vCPUs (AMD EPYC).", "Together these used 87 vCPU-minutes."]}}